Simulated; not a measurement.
{"defect": "a vacancy of N", "place": "3.5 Å inside the electrode from interface 1", "stack": "orthorhombic Hf₀.₅Zr₀.₅O₂ between TiN(111) electrodes with 5.6 more O per nm²", "series": ["A vacancy of N, in a stack of orthorhombic Hf₀.₅Zr₀.₅O₂ between TiN(111) electrodes with 5.6 more O per nm², by its depth"], "model": "The clean cell has 374 atoms and an area of 160 Å², with sides of 15.2 and 10.5 Å. It repeats the electrode and the oxide with no vacuum, so it's a shorted capacitor with two interfaces, whose outer planes of metal are 18.1 Å apart. The electrode is 7 atomic planes of rock-salt TiN(111), ending in Ti. It's strained by +1.6% and +1.3% in the plane, to fit the oxide, which has r²SCAN's lattice. The oxide has 9 O atoms beyond its formula for each interface. Its interior is polarised across the layers, from interface 2 towards interface 1, and its planes of Hf and Zr alternate. From interface 1 to 2, its planes of 12 cations have 20, 24, 25, 24, 24, 24 and 21 O atoms before, between and after them. The oxide's first layer at interface 1 is polarised the other way, which makes a head-to-head wall about 5 Å in, with an extra O atom. The learned potential PET-MAD annealed its faces from 2200 K, with springs that kept the electrode whole and the layers from mixing. r²SCAN took the lowest of 3 such stacks, tried 14 local disturbances on it (none of the last round lowered it by over 0.06 eV), and relaxed its atoms and period. It is one model, and a real interface has many structures. The Zr atoms at the head-to-head wall can trap electrons, which then count in the charge state of a defect beside them.", "method": "Plane-wave PAW DFT, with waves that fade out about a cutoff of 510 eV and end at 561, a shifted 2×2×1 k-mesh and 0.2 eV of Gaussian smearing, extrapolated to none. The meta-GGA r²SCAN relaxed all the atoms. The screened hybrid HSE06, the meta-GGA LAK and the GGA PBEsol are single points on its structures. Each functional's last run had a search for lower electronic states, and a free spin unless a note says otherwise. A hybrid gives the oxide the widest gap of these, and is the least suited to the metal. The learned potential PET-MAD relaxed 16 starts at this site. r²SCAN relaxed 1 of the resulting forms. Before r²SCAN's lowest form was chosen, another learned potential relaxed 64 distortions of the best so far, which gave no new form to try. The lattice is the clean stack's. Every formation energy includes r²SCAN's step to a 4×4×1 mesh, which is −0.02 eV. The oxide's band edges are its bulk's in the same functional, lined up by the potential at its inner atoms. The cell is neutral, so any charge on the defect comes from the electrodes, whose Fermi level sets it. Every value is for this cell's 6.3 × 10¹³ defects per cm², with no correction to a lone defect. Inside the oxide that density favours smaller charges, lowers a positive defect's levels and raises a negative one's. No value has vibrations or temperature.", "known_errors": "Against 10 measured barriers for electrons, in stacks with stoichiometric interfaces, HSE06 was 1.34 eV off on average (42% of their size), mostly too low. That failed our check, as it did no better between like cases than predicting no change. Against 8 measured barriers for electrons, in stacks with oxidised interfaces, HSE06 was 0.80 eV off on average (25% of their size), mostly too low. That failed our check, as it did no better between like cases than predicting no change. A defect's shift of the barrier had the measured sign in 9 of 9 cases in HSE06, as a median over sites, though 7 of those medians were under 0.1 eV. No formation energy or size of a shift was checked. Where this model's barriers differ from a real gate's, a defect inside the oxide can take another charge there, and its energy differs by about its charge times that. In r²SCAN, doubling the cell's area (at one k-point) lowered the formation energies of charged defects inside the oxide by 0.07 to 0.21 eV in HfO₂ (four cases, averaging 3.5% of their mean size) and by 0.4 to 0.5 eV in SiO₂ (three, 23%). It moved two in amorphous Al₂O₃ by −0.1 and +0.7 eV, the second of which had rebuilt the small cell's glass, and two at an interface by up to 0.06 eV. A harder search, from other random starts, agreed within 0.02 eV in 22 of 23 sampled cases, and lowered one O vacancy in a glass by 1.4 eV (23%). Both used only PET-MAD. Further starts from another learned potential lowered 5 of 50 cases by over 0.1 eV, by a median of 0.4 eV (19%) and up to 4.8, and the method says whether this case had those. No search annealed, so a lower form can still be missed, above all in a glass.", "notes": ["In LAK, r²SCAN and PBEsol the oxide's inner atoms hold a little charge at the Fermi level, in the tails of the electrode's states or in states of their own.", "The clean oxide has filled states of its own in its gap, 1.1 eV under the Fermi level in r²SCAN.", "With a free spin HSE06 makes a false magnet of this electrode (0.19 μB on its average atom), so its values here have no spin.", "In HSE06, LAK and r²SCAN the program warned that some Bader basins are unstable, as they can be in a metal, so those atoms' charges are less sure."], "conventions": "A formation energy exchanges atoms with N₂ molecules. Edges and peaks count from the Fermi level, and the near atoms' places from the defect, with z rising through the oxide from interface 1 to 2. The barrier runs from the Fermi level to the oxide's conduction edge. The bands' shift fades towards a far electrode because the two are shorted. The barrier's shift follows that of the bands back to the nearer interface, and a positive one raises the electrode's effective work function.", "the_site_in_the_clean_stack_in_r²SCAN": [{"atom": "N74", "bonds_angstrom": ["Ti 2.15", "Ti 2.15", "Ti 2.15", "Ti 2.15", "Ti 2.15", "Ti 2.16"], "bader_charge": -1.81}], "formation_energy_eV": {"HSE06": 2.66, "LAK": 2.92, "r²SCAN": 3.05, "PBEsol": 2.8}, "electron_barrier_of_the_clean_interface_eV": {"HSE06": 0.32, "LAK": 0.12, "r²SCAN": 0.15, "PBEsol": 0.09}, "shift_of_that_barrier_eV": {"HSE06": -0.03, "LAK": -0.01, "r²SCAN": -0.01, "PBEsol": -0.01}, "agreement_of_the_functionals": {"formation_energy": "the same sign in all, with a spread of 0.39 eV, or 14% of its mean size", "shift_of_the_barrier": "within 0.02 eV of zero in some, with a spread of 0.02 eV"}, "relaxed_structure": {"r²SCAN": {"bonds_angstrom": {"Ti57": {"N39": 2.03, "N78": 2.11, "N77": 2.13, "N36": 2.14, "N35": 2.18}, "Ti53": {"N31": 2.05, "N32": 2.07, "N70": 2.13, "N73": 2.14, "N35": 2.18}, "Ti96": {"N118": 2.04, "N117": 2.1, "N114": 2.13, "N78": 2.13, "N79": 2.14}, "Ti95": {"N116": 2.02, "N113": 2.1, "N117": 2.12, "N73": 2.13, "N77": 2.15}, "Ti54": {"N37": 2.05, "N32": 2.11, "N36": 2.13, "N79": 2.13, "N75": 2.15}, "Ti92": {"N110": 2.05, "N114": 2.11, "N113": 2.11, "N75": 2.13, "N70": 2.14}}, "distances_across_the_vacancy_angstrom": {"Ti57–Ti96": {"now": 3.12, "clean": 3.03}, "Ti95–Ti92": {"now": 3.16, "clean": 3.03}, "Ti57–Ti54": {"now": 3.14, "clean": 3.03}, "Ti53–Ti95": {"now": 3.1, "clean": 3.03}, "Ti53–Ti54": {"now": 3.17, "clean": 3.03}, "Ti96–Ti54": {"now": 3.1, "clean": 3.04}}, "largest_move_of_a_host_atom_angstrom": {"within 5 Å": 0.09, "beyond": 0.04}, "near_atoms_angstrom": {"Ti95": [-0.01, -1.82, 1.26], "Ti54": [0.0, 1.82, -1.26], "Ti57": [1.59, -0.89, -1.28], "Ti53": [-1.59, -0.92, -1.25], "Ti96": [1.59, 0.94, 1.25], "Ti92": [-1.59, 0.91, 1.3], "N32": [-1.52, 0.83, -2.35], "N117": [1.5, -0.83, 2.37], "N113": [-1.5, -0.88, 2.41], "N114": [0.0, 1.78, 2.38], "N36": [1.51, 0.91, -2.43], "N77": [1.51, -2.62, -0.03], "N78": [3.03, 0.02, -0.02], "N75": [-1.53, 2.62, 0.02], "N70": [-3.04, -0.02, 0.03], "N35": [0.0, -1.79, -2.46], "N73": [-1.53, -2.65, 0.01], "N79": [1.52, 2.66, -0.03], "N116": [-0.01, -3.47, 2.42], "N39": [3.04, -1.72, -2.43], "N37": [-0.04, 3.49, -2.44], "N118": [3.03, 1.78, 2.44], "N31": [-3.05, -1.76, -2.42], "N110": [-3.04, 1.7, 2.51]}}}, "electrons": {"HSE06": {"oxide_edges_nearest_the_defect_in_the_clean_stack_eV": {"valence": -5.24, "conduction": 0.32}, "bader_charges": {"Ti57": 1.6, "Ti53": 1.6, "Ti96": 1.6, "Ti95": 1.62, "Ti54": 1.6, "Ti92": 1.63}, "their_changes_from_the_clean_stack": {"Ti57": -0.26, "Ti53": -0.24, "Ti96": -0.25, "Ti95": -0.24, "Ti54": -0.24, "Ti92": -0.23}, "shift_of_the_oxide's_bands_eV_by_distance_from_that_interface": {"4 Å": -0.03, "6 Å": -0.02, "9 Å": -0.02, "12 Å": -0.01, "14 Å": -0.01}}, "LAK": {"oxide_edges_nearest_the_defect_in_the_clean_stack_eV": {"valence": -4.46, "conduction": 0.12}, "bader_charges": {"Ti57": 1.61, "Ti53": 1.61, "Ti96": 1.61, "Ti95": 1.64, "Ti54": 1.62, "Ti92": 1.67}, "their_changes_from_the_clean_stack": {"Ti57": -0.27, "Ti53": -0.26, "Ti96": -0.26, "Ti95": -0.24, "Ti54": -0.25, "Ti92": -0.21}, "spin_on_the_near_atoms_muB": 0.0, "shift_of_the_oxide's_bands_eV_by_distance_from_that_interface": {"4 Å": -0.02, "6 Å": -0.01, "9 Å": -0.01, "12 Å": -0.01, "14 Å": -0.01}}, "r²SCAN": {"oxide_edges_nearest_the_defect_in_the_clean_stack_eV": {"valence": -4.3, "conduction": 0.15}, "bader_charges": {"Ti57": 1.55, "Ti53": 1.56, "Ti96": 1.56, "Ti95": 1.58, "Ti54": 1.56, "Ti92": 1.59}, "their_changes_from_the_clean_stack": {"Ti57": -0.25, "Ti53": -0.24, "Ti96": -0.25, "Ti95": -0.23, "Ti54": -0.24, "Ti92": -0.22}, "spin_on_the_near_atoms_muB": 0.0, "shift_of_the_oxide's_bands_eV_by_distance_from_that_interface": {"4 Å": -0.02, "6 Å": -0.01, "9 Å": -0.01, "12 Å": -0.01, "14 Å": -0.01}}, "PBEsol": {"oxide_edges_nearest_the_defect_in_the_clean_stack_eV": {"valence": -3.78, "conduction": 0.09}, "bader_charges": {"Ti57": 1.47, "Ti53": 1.48, "Ti96": 1.48, "Ti95": 1.5, "Ti54": 1.48, "Ti92": 1.5}, "their_changes_from_the_clean_stack": {"Ti57": -0.23, "Ti53": -0.22, "Ti96": -0.23, "Ti95": -0.22, "Ti54": -0.22, "Ti92": -0.21}, "spin_on_the_near_atoms_muB": 0.0, "shift_of_the_oxide's_bands_eV_by_distance_from_that_interface": {"4 Å": -0.01, "6 Å": -0.01, "9 Å": -0.01, "12 Å": -0.01, "14 Å": -0.01}}}, "run_times": ["search of the defect's forms with the learned potential PET-MAD (373 atoms): 251 s on 16 vCPUs (AMD EPYC).", "relaxation with r²SCAN, 2 runs (373 to 374 atoms): 123 to 433 s each on 32 vCPUs (AMD EPYC).", "single point with r²SCAN, 4 runs (373 to 374 atoms): 703 to 1,711 s each on 32 vCPUs (AMD EPYC).", "relaxations with a learned potential, and not DFT (373 atoms): 10 s on one shared H100.", "single point with HSE06, 2 runs (374 atoms): 148 to 2,319 s each on one H200.", "single point with HSE06 (373 atoms): 145 s on one H100.", "single point with LAK, 2 runs (373 to 374 atoms): 1,137 to 1,663 s each on 32 vCPUs (AMD EPYC).", "single point with PBEsol, 2 runs (373 to 374 atoms): 508 to 887 s each on 32 vCPUs (AMD EPYC)."]}